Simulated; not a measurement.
{"formula": "Ra(OH)2·H2O", "space_group": "P2_1/m", "property": "refractive index and optical absorption", "method": {"name": "r²SCAN by independent particles, moved to HSE06's gap, without excitons, local fields, phonons or spin–orbit coupling", "program": "dft", "known_error": "In our tests on 54 crystals with direct gaps over 1.2 eV, it missed the refractive index measured below the gap by 3% on average, while Abbe numbers were about a quarter too high, and absorption near the edge was often only half the measured."}, "notes": ["The remaining notes are on the crystal's structure and ground state.", "Nearly all the compounds of Ra from which the hull is built are copies of like elements' compounds, so a missing competing phase is likelier than usual.", "The gap in r²SCAN is typically 20 to 30% too narrow, by our tests."], "values": {"refractive_index_at_long_wavelengths": 1.63, "electronic_permittivity": 2.66, "refractive_index_at_589_nm": 1.65, "refractive_index_at_589_nm_by_polarisation": {"at 57° from a": 1.62, "at 33° from c": 1.64, "along b": 1.67}, "birefringence_at_long_wavelengths": 0.043, "birefringence_at_589_nm": 0.046, "abbe_number": 60, "onset_of_direct_absorption_at_1_per_μm_eV": 5.69, "onset_above_band_gap_eV": 0.05, "onset_of_direct_absorption_at_10_per_μm_eV": 6.79, "direct_absorption_at_589_nm_per_μm": 0, "efficiency_of_an_ideal_solar_cell_0.5_μm_thick_by_direct_absorption_percent": 0.0}, "structure": {"cell": {"a": 6.388, "b": 4.291, "c": 7.304, "beta": 114.41}, "sites": [["Ra", "2e", 0.1312, 0.25, 0.2877], ["O", "2e", 0.2108, 0.25, 0.7252], ["O", "2e", 0.6209, 0.25, 0.3732], ["O", "2e", 0.7861, 0.25, 0.9122], ["H", "2e", 0.2627, 0.25, 0.8695], ["H", "2e", 0.6234, 0.25, 0.8786], ["H", "4f", 0.3294, 0.5635, 0.682]], "relaxed_in": "r²SCAN", "starting_structure": "a guess, made by putting other elements into another crystal's structure, with its cell estimated from like compounds, by learned potentials and a fit to DFT's volumes"}, "ground_state": {"method": "r²SCAN", "program": "dft", "energy_above_hull_meV_per_atom": 0, "magnetic_order": "none"}, "notes_on_the_results": {"notes": ["Every transition is moved up by 1.08 eV, which makes the least direct gap 5.64 eV, as in HSE06. That is also its band gap.", "The transition across r²SCAN's least direct gap, at Γ, is allowed: its Kane energy 2|p|²/m is 1.91 eV, as a mean over polarisations.", "Some polarisation reaches 1 per μm at 5.64 eV, and at 6.49 eV all of them do, a spread of 0.84 eV. The first polarisation lies along b and the last perpendicular to the bc plane, 90° apart.", "Up to 13 eV, the mean ε₂, smoothed by 0.1 eV, has peaks of 2.6 at 9.4 eV and 2.3 at 10.9 eV.", "Spin–orbit coupling, which is left out, narrows the band gap by 0.06 eV, but hardly changes the least direct one.", "The onsets share the error of HSE06's gap. In our tests on crystals other than halides to which it gave 4 to 6 eV, HSE06 missed 14 measured band gaps by 0.4 eV on average, nearly always too narrow, and 28 edges of absorption by as much, either way."]}, "run_times": {"this_property": ["HSE06 single point with band energies (16 atoms, 45 k-points, bands at 8 k-points): 17 s on 16 vCPUs (Intel Xeon).", "r²SCAN single point with independent-particle optics, 2 runs (16 atoms, 100 k-points): 32 s (1 k-point for the optics, 39 empty bands) and 3.6 min (53 empty bands, k·p interpolation between the k-points) on 4 vCPUs (Intel Xeon).", "Together these used 21 vCPU-minutes."]}}